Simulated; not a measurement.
{"formula": "Ca(XeF2)4(AsF6)2", "space_group": "P2_1", "property": "relaxed structure and formation energy", "method": {"name": "r²SCAN+rVV10", "program": "dft", "known_error": "On layered crystals in our tests, it missed measured formation enthalpies by 0.08 eV per atom and volumes by 1.9% on average; but in 131 F-rich crystals, r²SCAN+rVV10, mostly without a U, made every volume smaller than the measured one, by 6% on average. Its competing phases and elements may have used any of our builds. Put on one zero, their energies agreed within 0.13 meV per atom in nine of ten, but about one magnetic run in fifty ended in another state."}, "notes": ["DFT took every step of the relaxation. No distortion of lower symmetry was looked for, except any that an order of spins or orbitals brings, so the crystal may be unstable against one.", "The values with spin–orbit coupling rest on a further run, with no atom moved. All the others leave it out.", "The hull is built from a list of measured and predicted phases of these elements, in the same method. Most of those were relaxed by a learned potential and then loosely by DFT, which in a few left the potential's cell as it was.", "A label such as As1 counts that element's sites, in the structure's order.", "Our list of phases has no other structure of this formula, so none was compared.", "The gap of a halide in r²SCAN+rVV10 is typically 25 to 35% too narrow, by our tests.", "With spin–orbit coupling a gap in r²SCAN+rVV10 is usually too narrow, so it needn't be nearer the real one than the gap without."], "caution": "Some of these results are doubtful; see the notes after them.", "structure": {"cell": {"a": 8.16, "b": 14.756, "c": 8.323, "beta": 111.69}, "sites": [["Ca", "2a", 0.1465, 0.0032, 0.0857], ["As", "2a", 0.2045, 0.4288, 0.3516], ["As", "2a", 0.2959, 0.1775, 0.7958], ["Xe", "2a", 0.1489, 0.7264, 0.0334], ["Xe", "2a", 0.2712, 0.9144, 0.6015], ["Xe", "2a", 0.327, 0.4502, 0.8813], ["Xe", "2a", 0.5042, 0.1704, 0.4026], ["F", "2a", -0.0049, 0.4297, 0.175], ["F", "2a", 0.0797, 0.6016, 0.9258], ["F", "2a", 0.0891, 0.4194, 0.8841], ["F", "2a", 0.1315, 0.3364, 0.4322], ["F", "2a", 0.1185, 0.5015, 0.4635], ["F", "2a", 0.1277, 0.2554, 0.7535], ["F", "2a", 0.1692, 0.1, 0.8696], ["F", "2a", 0.2005, 0.1327, 0.591], ["F", "2a", 0.2257, 0.8477, 0.1431], ["F", "2a", 0.222, 0.9842, 0.377], ["F", "2a", 0.26, 0.1374, 0.2282], ["F", "2a", 0.2654, 0.5213, 0.2573], ["F", "2a", 0.2853, 0.3576, 0.2318], ["F", "2a", 0.3251, 0.8477, 0.8224], ["F", "2a", 0.2595, 0.7058, 0.4324], ["F", "2a", 0.4064, 0.4286, 0.5222], ["F", "2a", 0.423, 0.2517, 0.7289], ["F", "2a", 0.4372, 0.9886, 0.1257], ["F", "2a", 0.3922, 0.2189, 0.0047], ["F", "2a", 0.4613, 0.0957, 0.8443]], "relaxed_in": "r²SCAN+rVV10", "before_relaxation": {"source": "a measured one from the Crystallography Open Database", "space_group": "P2_1", "cell": {"a": 8.29, "b": 15.22, "c": 8.59, "beta": 111.56}, "sites": [["Ca", "2a", 0.1369, 0, 0.0952], ["As", "2a", 0.2169, 0.4323, 0.3415], ["As", "2a", 0.2992, 0.1731, 0.8246], ["Xe", "2a", 0.1409, 0.726, 0.0263], ["Xe", "2a", 0.2575, 0.9091, 0.5919], ["Xe", "2a", 0.3403, 0.4557, 0.8685], ["Xe", "2a", 0.4725, 0.1747, 0.4124], ["F", "2a", 0.0219, 0.4438, 0.1687], ["F", "2a", 0.0897, 0.6019, 0.9439], ["F", "2a", 0.1034, 0.4325, 0.8609], ["F", "2a", 0.1287, 0.342, 0.39], ["F", "2a", 0.1311, 0.4924, 0.4586], ["F", "2a", 0.167, 0.2502, 0.827], ["F", "2a", 0.1731, 0.0983, 0.892], ["F", "2a", 0.175, 0.1456, 0.6243], ["F", "2a", 0.1956, 0.8481, 0.1117], ["F", "2a", 0.2178, 0.9727, 0.3771], ["F", "2a", 0.2476, 0.13, 0.239], ["F", "2a", 0.292, 0.525, 0.286], ["F", "2a", 0.3017, 0.3717, 0.2259], ["F", "2a", 0.3038, 0.8498, 0.805], ["F", "2a", 0.3127, 0.7205, 0.4196], ["F", "2a", 0.4036, 0.417, 0.5161], ["F", "2a", 0.4181, 0.2463, 0.7588], ["F", "2a", 0.4224, 0.984, 0.1368], ["F", "2a", 0.433, 0.1835, 0.0251], ["F", "2a", 0.44, 0.0919, 0.839]]}}, "values": {"formation_energy_eV_per_atom": -1.843, "energy_above_hull_meV_per_atom": 9, "cohesive_energy_eV_per_atom": 2.81, "band_gap_eV": 3.46, "gap_is_direct": false, "least_direct_gap_eV": 3.49, "density_g_per_cm3": 3.91, "volume_Å3_per_atom": 17.24, "magnetic_order": "none", "formation_energy_with_spin_orbit_eV_per_atom": -1.852, "band_gap_with_spin_orbit_eV": 3.31, "least_direct_gap_with_spin_orbit_eV": 3.34, "dimensions_of_bonding": 2, "is_polar": true, "nearest_neighbours_Å": {"As–F": 1.72, "Xe–F": 1.98, "Ca–F": 2.28}, "neighbours": {"Ca": "8 F at 2.28 to 2.38 Å [CaF₈ triangular dodecahedron]", "As1 and As2": "6 F at 1.72 to 1.80 Å [AsF₆ octahedron]", "Xe1, Xe2, Xe3 and Xe4": "2 F at 1.98 to 2.04 Å (177 to 179° apart)", "F1 and F7": "1 As at 1.80 Å and 1 Ca at 2.32 to 2.36 Å", "F2, F3, F9, F10, F11 and F18": "1 Xe at 2.00 to 2.04 Å and 1 Ca at 2.28 to 2.38 Å", "F4, F5, F6, F8, F12, F13, F16, F17, F19 and F20": "1 As at 1.72 to 1.74 Å", "F14 and F15": "1 Xe at 1.98 to 1.99 Å"}, "lowest_mixture_of_other_formulas": [{"formula": "Ca2(XeF2)5(AsF6)4", "space_group": "P2_1/c", "share_of_atoms": 0.833, "formation_energy_eV_per_atom": -2.082, "structure_is_from": "the Materials Project"}, {"formula": "XeF2", "space_group": "I4/mmm", "share_of_atoms": 0.167, "formation_energy_eV_per_atom": -0.699, "structure_is_from": "the Materials Project"}], "energy_above_that_mixture_meV_per_atom": 9}, "measured": ["Measured at an unlisted temperature: a = 8.290 Å, b = 15.220 Å, c = 8.590 Å and β = 111.56° (Benkic et al., Solid State Sciences 4, 1425, 2002; COD 1535145). The relaxed volume is 7.6% smaller. In the measured cell, the relaxed fractional coordinates put the farthest atom 0.62 Å from its measured place. One As atom's 6 nearest F in the measured crystal lie at a mean of 1.69 Å, and in the relaxed one the same atoms lie at a mean of 1.74 Å. Either the calculation or the measurement may be at fault, since published coordinates are often much less sure than the cell."], "notes_on_the_results": {"notes": ["The crystal's relaxation moved far from the starting structure.", "Its volume ends 8% smaller than in the measured structure from which it began. The calculation leaves out thermal and zero-point expansion.", "Through its 8 F, Ca shares corners with 2 As. Through its 6 F, each As shares a corner with 1 Ca. That count leaves out Xe.", "The strongest bonds, judged by their lengths, form layers, and the shortest contact between those is F–F at 2.87 Å.", "Started from a learned potential's guess instead, DFT ends with 54 of the 54 atoms over 0.15 Å from the places that are given, by up to 0.96 Å for F, in a cell that is strained by up to 2%. That is 66 meV lower for all 54 atoms together, though on another k-mesh.", "The formation energy is relative to fcc Ca, grey As, Xe atoms and F₂ molecules.", "No moments survive from a start with parallel spins.", "The band gap is indirect, from Γ to the zone-boundary point k = (0.5, 0, −0.5). The least direct gap lies at the zone-boundary point k = (0.5, 0, −0.5). Here k is in the reciprocal axes of the conventional cell.", "Its band edges weren't searched for again with spin–orbit coupling, so its gap with that may be too wide."]}, "run_times": {"relaxation_and_ground_state": ["The learned potential PET-MAD, first guess at the structure, which DFT may not use (54 atoms): 42 s on 4 vCPUs (AMD EPYC).", "r²SCAN+rVV10 single point, 3 runs (54 atoms): from 13 s (8 k-points) to 35 s (12 k-points, spin-polarised) on 16 vCPUs (AMD EPYC), summing to 78 s.", "r²SCAN+rVV10 relaxation, 5 runs (54 atoms): from 31 s (8 k-points, 7 steps) to 51 s (12 k-points, 6 steps) on 16 vCPUs (AMD EPYC), summing to 3.6 min.", "r²SCAN+rVV10 single point with band energies, 3 runs (54 atoms, 12 k-points): from 27 s (bands at 10 k-points) to 61 s (bands at 48 k-points) on 16 vCPUs (AMD EPYC), summing to 2.4 min.", "r²SCAN+rVV10+SOC single point with band energies (54 atoms, 8 k-points, bands at 11 k-points): 83 s on 16 vCPUs (AMD EPYC).", "Together these used 2.4 vCPU-hours."]}}